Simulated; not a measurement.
{"formula": "Sr6ScAl(BO3)6", "space_group": "R-3", "property": "point defect", "of": {"defect": "Ni on Sc's site"}, "method": {"name": "r²SCAN supercell at one k-point, searched from several starting structures in PBEsol, corrected for its size, and set against HSE06's band edges", "program": "VASP 6.6.1, with our DFT code for the band edges and the permittivity, and pydefect 0.10.1 for the correction", "known_error": "Twenty-nine levels of Ti to Cu, nearly all in tetrahedral semiconductors, were 0.2 eV from measured ones on average, but both in gaps of over 3.5 eV were 0.8 too high; formation energies were 0.5 eV off for Schottky and Frenkel pairs, nearly all in halides, and a like calculation of neutral oxygen vacancies was 0.8 eV off."}, "notes": ["Charges from +1 to −3 were calculated, in a supercell of 128 atoms whose images lie 12.0 Å apart. There, at one mean-value k-point, away from Γ, VASP relaxed 21 defect structures with PBEsol, and then, with r²SCAN, the best at each charge that the defect held. A relaxation stops, often at its first step in the second functional, once it is predicted to gain under 4 meV more in the first or 8 meV in the second, and that gain is counted. One that runs out of steps may have up to 50 meV left. The size correction (after Kumagai and Oba) uses a static permittivity of 9.9 to 10.5 by axis.", "Only the nearest neighbours are listed, so longer bonds may be left out.", "The remaining notes are on the crystal's structure and ground state.", "The gap in r²SCAN is typically 20 to 30% too narrow, by our tests."], "caution": "Some of these results are doubtful; see the notes after them.", "values": {"stable_charges": null, "transition_levels": null, "formation_energy_with_fermi_level_at_valence_band_top_eV": null, "formation_energy_with_fermi_level_in_mid_gap_eV": null}, "structure": {"cell": {"a": 12.04, "c": 9.002}, "sites": [["Sr", "18f", 0.0401, 0.4727, 0.305], ["Sc", "3a", 0, 0, 0], ["Al", "3b", 0, 0, 0.5], ["B", "18f", 0.056, 0.1864, 0.2388], ["O", "18f", 0.0108, 0.2643, 0.1914], ["O", "18f", 0.0279, 0.8754, 0.1428], ["O", "18f", 0.0439, 0.1501, 0.3862]], "relaxed_in": "r²SCAN", "starting_structure": "a calculated one from the Materials Cloud three-dimensional crystals database, as copied in the data set Massive Atomic Diversity"}, "ground_state": {"method": "r²SCAN", "program": "our DFT code", "energy_above_hull_meV_per_atom": 0, "magnetic_order": "none"}, "notes_on_the_results": {"notes": ["The band edges are HSE06's, by our DFT code, 6.9 eV apart. Aligned by the mean electrostatic potential, HSE06's valence-band top lies 0.85 eV below r²SCAN's, and its conduction-band bottom 0.62 eV above r²SCAN's, whose gap is 5.41 eV with the supercell's settings. Unless it is said below, a deep level stays put while those edges move, so its depth changes by that edge's shift.", "The defect's levels aren't settled, since at a charge of 0, −1, −2 and −3 a run didn't finish or didn't settle.", "The study goes on without counting those runs of the defect, so none of the numbers below is settled. That leaves no calculated state at a charge of −2 and −3, though one there may be stable. It may lie far lower, so any formation energy below may be far too high, and any charge beyond those that were calculated is a guess. As the Fermi level rises through the gap, the defect's charge goes from +1 to 0, then −1. (+1/0) lies 1.47 eV above the valence-band top and 5.43 eV below the conduction-band bottom. (0/−1) lies 1.86 eV above the valence-band top and 5.03 eV below the conduction-band bottom.", "At a charge of −1, with two unpaired electrons and 88% of the atoms' spin on one Ni, it has 6 O at 2.13 Å, where Sc had 6 O at 2.13 Å. At a charge of 0, with one unpaired electron and 76% of the atoms' spin on one Ni, it has 6 O at 1.94 to 2.16 Å, where Sc had 6 O at 2.13 Å. At a charge of +1, it has 6 O at 1.92 Å, where Sc had 6 O at 2.13 Å.", "Formation energy, not settled: −1.02 eV with the Fermi level in mid-gap (−0.89 eV at the valence-band top and −4.46 eV at the conduction-band bottom), under the conditions of growth that favour the defect most, with chemical potentials, counted from the elements at 0 K, of −1.23 eV for Ni and −8.88 eV for Sc, in equilibrium with O₂ gas at 1000 K and 1 bar, solid Sr₃(BO₃)₂ from the Materials Project, solid SrAlB₃O₇ (structure by analogy), solid NiO from the Materials Project and solid NiAl₂O₄ from OQMD. Where the energy is below zero, the defect would form until it had moved the Fermi level.", "At a charge of 0 the defect can capture an electron from the conduction-band bottom, which frees 5.03 eV. Its luminescence isn't settled, since its levels aren't, so these numbers are only for information. The atoms then move, by 2.3 amu^½ Å in mass-weighted distance, and give 1.36 eV to phonons, so the emission peaks at 3.67 eV. Of that relaxation, 0.39 eV is the correction for the cell's size, mostly for the ions' polarisation beyond it. The motion and its forces are only those within the cell. By the forces that set off that motion, the phonons' mean energy is 82 meV, and so the Huang–Rhys factor is 16. That makes the band 0.79 eV wide at half its height in the cold, and 0.82 eV at 300 K. The two states' parabolas cross 2.5 eV up, which is the classical barrier to capture without light. Any error in HSE06's gap passes into these energies.", "At a charge of 0, −1, −2 and −3 at least one starting structure didn't settle, or rearranged the whole cell, and is left out. Where Ni has a partly filled d or f shell, its levels are less sure, since r²SCAN misplaces such a shell."]}, "run_times": {"this_property": ["Our DFT code, r²SCAN single point (32 atoms, 3×3×3 k-mesh): 7 s on 4 vCPUs (Intel Xeon 6975P-C).", "Our DFT code, HSE06 single point with band energies (32 atoms, 3×3×3 k-mesh, bands at 4 k-points): 2.0 min on 16 vCPUs (AMD EPYC).", "Our DFT code, r²SCAN single point with band energies (32 atoms, 4×4×4 k-mesh, bands at 4 k-points): 4 s on 16 vCPUs (AMD EPYC).", "Our DFT code, r²SCAN DFPT Γ-point phonons, permittivity and Born charges with their ground state (32 atoms, 3×3×3 k-mesh, further k-points of its own for the field's response): 55 s on 16 vCPUs (AMD EPYC).", "pydefect, finite-size charge corrections, 13 runs: 2 to 3 s each on 4 vCPUs, summing to 28 s.", "Its runs, timed or not, include those on the perfect crystal, and any on an element, but not those behind its hull of competing phases."]}}